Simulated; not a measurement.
{"formula": "Fe3Ni12Pt", "space_group": "P4/mmm", "property": "relaxed structure and formation energy", "method": {"name": "r²SCAN", "program": "dft", "known_error": "On magnetic metals in our tests, it missed measured formation enthalpies by 0.08 eV per atom and volumes by 2% on average. Its competing phases and elements may have used any of our builds. Put on one zero, their energies agreed within 0.13 meV per atom in nine of ten, but about one magnetic run in fifty ended in another state."}, "notes": ["A learned potential took the relaxation's first steps, and DFT finished it. No distortion of lower symmetry was looked for, except any that an order of spins or orbitals brings, so the crystal may be unstable against one.", "The values with spin–orbit coupling rest on a further run, with no atom moved and the spins started along c. All the others leave it out.", "The hull is built from a list of measured and predicted phases of these elements, in the same method. Most of those were relaxed by a learned potential and then loosely by DFT, which in a few left the potential's cell as it was.", "In our tests the cohesive energies of 22 transition metals missed by 0.4 eV per atom on average, and a compound carries its elements' errors in proportion.", "The states at the Fermi level are averaged over about 0.1 eV.", "A label such as Fe1 counts that element's sites, in the structure's order.", "The formation energy is relative to ferromagnetic bcc Fe, ferromagnetic fcc Ni and fcc Pt.", "Our list of phases has no other structure of this formula, so none was compared.", "r²SCAN puts the magnetic metals Cr, Fe and Co too low in energy beside many of their compounds, so one that has been made can seem unstable, most of all where that element is among its competing phases. In our tests, the formation energies of CoSb, Co₂P, Zr₂Co, HfCo₂, FeGe, FeSi and Cr₃Si lay about 0.1 to 0.2 eV per atom above measured ones, but those of Pt's alloys with Cr or Fe (CrPt₃, FePt, FePt₃ and Fe₃Pt) lay about as far below.", "r²SCAN can give a metal moments that are too large, or that the real one lacks, and can choose the wrong order."], "values": {"formation_energy_eV_per_atom": -0.11, "energy_above_hull_meV_per_atom": 17, "cohesive_energy_eV_per_atom": 4.83, "band_gap_eV": 0.0, "states_at_fermi_level_per_eV_per_atom": 0.74, "unenhanced_sommerfeld_coefficient_mJ_per_K2_per_mol_of_atoms": 1.75, "density_g_per_cm3": 9.96, "volume_Å3_per_atom": 11.12, "magnetic_order": "ferromagnetic", "kind_of_order_is_decided_in_this_method": true, "net_moment_μB_per_formula_unit": 18.41, "formation_energy_with_spin_orbit_eV_per_atom": -0.11, "band_gap_with_spin_orbit_eV": 0.0, "states_at_fermi_level_with_spin_orbit_per_eV_per_atom": 0.76, "dimensions_of_bonding": 3, "is_polar": false, "nearest_neighbours_Å": {"Fe–Ni": 2.46, "Ni–Ni": 2.47, "Ni–Pt": 2.51}, "neighbours": {"Fe1 and Fe2": "12 Ni at 2.46 to 2.51 Å [cuboctahedron]", "Ni1, Ni3 and Ni4": "8 Ni at 2.47 to 2.51 Å and 4 Fe at 2.48 to 2.51 Å [cuboctahedron]", "Ni2": "4 Pt at 2.51 Å and 8 Ni at 2.57 Å [cuboctahedron]", "Ni5": "2 Fe at 2.46 Å, 8 Ni (2 at 2.47, 4 at 2.51 and 2 at 2.57 Å) and 2 Pt at 2.57 Å [cuboctahedron]", "Pt": "12 Ni (4 at 2.51 and 8 at 2.57 Å) [cuboctahedron]"}, "shortest_distances_of_other_pairs_Å": {"Fe–Fe": 3.48, "Pt–Pt": 3.55, "Fe–Pt": 3.57}, "lowest_mixture_of_other_formulas": [{"formula": "FeNi8", "space_group": "I4/mmm", "share_of_atoms": 0.45, "formation_energy_eV_per_atom": -0.06, "structure_is_from": "Alexandria"}, {"formula": "FeNi3", "space_group": "Pm-3m", "share_of_atoms": 0.3, "formation_energy_eV_per_atom": -0.13, "structure_is_from": "the Materials Project"}, {"formula": "FeNi2Pt", "space_group": "P4/mmm", "share_of_atoms": 0.25, "formation_energy_eV_per_atom": -0.242, "structure_is_from": "Alexandria"}], "energy_above_that_mixture_meV_per_atom": 17}, "structure": {"cell": {"a": 3.55, "c": 14.113}, "sites": [["Fe", "1a", 0, 0, 0], ["Fe", "2g", 0, 0, 0.2469], ["Ni", "1c", 0.5, 0.5, 0], ["Ni", "1d", 0.5, 0.5, 0.5], ["Ni", "2h", 0.5, 0.5, 0.2458], ["Ni", "4i", 0, 0.5, 0.1229], ["Ni", "4i", 0, 0.5, 0.3679], ["Pt", "1b", 0, 0, 0.5]], "relaxed_in": "r²SCAN", "before_relaxation": {"source": "a calculated one from the Alexandria database", "space_group": "P4/mmm", "cell": {"a": 3.581, "c": 14.209}, "sites": [["Fe", "1a", 0, 0, 0], ["Fe", "2g", 0, 0, 0.2455], ["Ni", "1c", 0.5, 0.5, 0], ["Ni", "1d", 0.5, 0.5, 0.5], ["Ni", "2h", 0.5, 0.5, 0.2454], ["Ni", "4i", 0, 0.5, 0.1231], ["Ni", "4i", 0, 0.5, 0.3674], ["Pt", "1b", 0, 0, 0.5]]}}, "run_times": {"relaxation_and_ground_state": ["The learned potential PET-OMat, first guess at the structure, which DFT may not use (16 atoms): 10 s on 4 vCPUs (AMD EPYC).", "r²SCAN single point, 7 runs (16 atoms): from 23 s (196 k-points, light settings) to 41 s (200 k-points, spin-polarised, light settings) on 4 vCPUs (Intel Xeon), summing to 3.6 min.", "r²SCAN single point, 13 runs (spin-polarised): from 20 s (32 atoms, 100 k-points, light settings) to 2.2 min (64 atoms, 64 k-points, light settings) on 16 vCPUs, summing to 12 min.", "r²SCAN relaxation, 2 runs (spin-polarised): 17 s (16 atoms, 256 k-points, 4 steps) and 89 s (32 atoms, 128 k-points, 6 steps) on 16 vCPUs.", "r²SCAN single point (32 atoms, 128 k-points, spin-polarised, light settings): 75 s on 16 vCPUs (Intel Xeon).", "r²SCAN single point, 2 runs (32 atoms, 576 k-points, spin-polarised): 15 to 18 min each on 32 vCPUs (Intel Xeon).", "r²SCAN relaxation (32 atoms, 128 k-points, spin-polarised, 4 steps): 27 min on 16 vCPUs (Intel Xeon).", "r²SCAN single point with band energies (16 atoms, 1,176 k-points, bands at 141 k-points, spin-polarised): 81 s on 16 vCPUs (Intel Xeon).", "r²SCAN single point with density of states (16 atoms, 98 k-points, 784-point k-mesh for the density of states, spin-polarised): 16 s on 16 vCPUs (Intel Xeon).", "r²SCAN+SOC single point with density of states (16 atoms, 98 k-points, 784-point k-mesh for the density of states): 2.3 min on 16 vCPUs (Intel Xeon).", "Together these used 30 vCPU-hours."]}}